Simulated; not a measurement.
{"title": "Selective deposition: Zr(NMe₂)₄ [tetrakis(dimethylamido)zirconium] on a layer of the inhibitor aniline on bare W(110)", "layer": {"each_molecule_binds_by": "aniline → C₆H₆N* + ½ H₂", "molecules_in_the_full_cell": 4, "molecules_per_nm2": 2.7, "note": "The layer is taken as given here, whether or not it would form and last at a process's temperature."}, "notation": "A star marks what is bound to the surface, and an inhibitor's group is written as its formula in square brackets.", "series": [{"series": "Selective deposition: Zr(NMe₂)₄ [tetrakis(dimethylamido)zirconium] on a layer of aniline on each surface", "what_changes": "the surface"}, {"series": "Selective deposition: each precursor on a layer of aniline on bare W(110)", "what_changes": "the precursor"}, {"series": "Selective deposition: Zr(NMe₂)₄ [tetrakis(dimethylamido)zirconium] on a layer of each inhibitor on bare W(110)", "what_changes": "the inhibitor"}], "method": {"slab": "The slab was cut from the bulk crystal, with 4 atomic layers. The lowest 2 are held at the bulk's places. Its pattern was then repeated in a wider cell. Learned potentials proposed the layer's packing. For this record DFT relaxed all but the 42 held atoms of the slab's 136 (W₈₄C₂₄H₂₄N₄), in a periodic cell of 12.94 by 12.94 Å at 118° (1.48 nm²) that is 30 Å high. Those atoms and that height are the full layer's.", "dft": "Plane-wave PAW DFT, with a cutoff of 510 eV (around which the plane waves fade out), a 2×2 mesh of k-points shifted from Γ by 0.5 and 0.5 of a step, Gaussian smearing of 0.2 eV and a dipole correction. Each gas is one molecule in a box, at the same cutoff. Structures were converged on r²SCAN+rVV10's own forces, to 0.05 eV/Å, or at worst 0.1, unless a doubt says otherwise, by our optimiser, in which a learned potential only chooses the next point. Each energy is then a single point with a search for lower electronic states, magnetic ones included. The values in optB88-vdW and rev-vdW-DF2 are such single points on r²SCAN+rVV10's structures, and not those methods' own minima or saddles.", "search": "The structures were proposed by the potential PET-MAD (PET-MAD-S 1.6, learned from r²SCAN without spin), with D3(BJ) added. For binding, the whole precursor was dropped on the layer from up to 32 starts, and the lowest were briefly annealed with the layer. A reaction's own start counts as bound too, unless the potential's way in to it has a hump that would hinder it. A lower start behind such a hump is noted, or listed as a reaction if it binds by over 1.8 eV. Each search's energies count from the lowest, in DFT, of a few forms of the layer alone, among them any lower one that it had itself made. These reactions were searched, unless a note says otherwise: the sort that is fastest on the clean face and up to two others, at the roomiest places that the layer leaves, and the likeliest of a few sorts of attack on the inhibitor. For each, the precursor was lowered into the layer from up to 32 starts, held with its bonds half made, and annealed. The lowest structures were climbed to saddles, or scanned along those bonds. Where the top was low, the precursor was also drawn back out by stages, to look for a higher point on its way in. DFT then converged the best path's top and its products, but didn't follow the path between them. A saddle has a negative curvature in DFT along the reacting bonds, and may have soft unstable motions besides. Where none was reached, the top is a structure that springs held, without the springs' energy, which can lie above or below the true saddle. Where the way in has a top too, the values are for the one whose free energy at 500 K is estimated to be higher, and each rate takes whichever is higher by its own method and temperature. A second learned potential also annealed some of the best structures, and its structure is used where DFT found that clearly lower. A lower pose or path, or another reaction altogether, may exist.", "states": "All of these are r²SCAN+rVV10's, unless a key names another method. An atom's number is its place in the cell, and a bonded neighbour is any atom within about 1.3 times the sum of the covalent radii, which at a saddle can be a mere contact. Energies count from the surface before the step, with any arriving gas far away. Atoms' moments are Hirshfeld's. The dipole is the whole cell's, and is positive where its positive end is on top. The room above a site is the mean distance to the inhibitors' nearest heavy atom from points 1.5, 3 and 4.5 Å above it, each counted up to 6 Å. Positions are those of the precursor and the atoms that hold it, with the vacuum along +z.", "rates": "Rates are by transition-state theory, from each named method's energies on r²SCAN+rVV10's structures, with a value for each temperature. The spread is the range of the methods' logarithms. rev-vdW-DF2 and optB88-vdW are close kin, so their agreement shows little. Gases are ideal, with their translation, rigid rotation, symmetry number and spin. Estimated vibrations come from a rule of ours, which turns a gas's rigid motions into soft vibrations and is fitted to calculated ones, so their prefactors are only typical ones. On 919 calculated states, most of them outside that fit, it misses the free energy's thermal part by 12% on average (about 13-fold in a rate at 280 °C), and by far more with bulky ligands, so it's shifted to match a like calculated state where there is one. For a bulky precursor that is bonded or reacting on an insulator's layer, that shift instead comes from fits of ours to how tightly its structure is held, made on about 4,000 calculated states. With each face left out in turn, they miss those states' thermal part by 5% on average (about threefold in a rate at 250 °C). They're less sure in the most crowded states, and at a top that is no saddle. On a conductor's layer the same fits are used, and are less sure, since they were made on insulators. They're corrected there by half of their mean miss on the clean face, for that precursor or else for others. Every site is taken to cover 0.2 nm², to match the calculated one, to ignore its neighbours and to trap each molecule that strikes it while it's empty. Desorption follows from that by detailed balance. “At once” marks a constant over kT/h, about 10¹³ s⁻¹, where this theory fails and no spread is given. A reaction's rate is how fast an unreacted site is converted for good, if that were its only reaction. A product can fall back until its by-product leaves, or until a further step uses it up, which is assumed to take a second. Only the time that a site spends unreacted is counted, so a rate can exceed that step's. An H atom that splits off an arriving molecule on a metal is assumed not to return. The rate includes the wait for a molecule, so it can't exceed the collisions, and methods that all reach that limit may still differ on the barrier. Tunnelling, other conformers and a weakly bound molecule's free gliding are left out, so the spread isn't the whole error. These are single steps on an ideal face, and not rates of growth."}, "known_errors": ["This method's transition states missed our check against measurements: r²SCAN+rVV10 put 18 of 19, mostly of small molecules on silicon and metals, lower against the gas than experiments do, and was off by 0.38 eV on average (76% of their mean size, or 3.7 decades in a rate at 250 °C), and rev-vdW-DF2 by 0.30 eV (59%). A second check judged r²SCAN+rVV10's mean errors by pass marks that we fixed beforehand. Its measurements are mostly of small molecules, and its desorptions mostly of weakly bound ones, near 200 K. The 55 free-energy barriers to desorption from metals were 22% off, mostly too high, which passes, but is no better than guessing one value for all (rev-vdW-DF2 was 30% off, mostly too low, and misses). Without Au and Ag r²SCAN+rVV10's error is 32%, which would miss. The 31 on bare oxides and graphite were 18% off, which passes (rev-vdW-DF2 was 29% off, and misses). The 20 prefactors of desorption were 1.5 decades off, mostly too high, which only just passes, but is no better than guessing one value for all. The 16 free-energy barriers to a first reaction on metals were 26% off, mostly too low, which misses (rev-vdW-DF2 was 26% off, mostly too low, and misses). The 14 free-energy barriers to a layer's decomposition on metals were 51% off, mostly too high, which misses, and is no better than guessing one value for all (rev-vdW-DF2 was 50% off, and misses). The worst was four times too high, in a perfect layer that left its fragments no free site, and 3 more layers gave no value. The 10 chances that a precursor reacts at a collision were 4.2 decades off, too high in 8, which misses, and is no better than guessing one value for all (rev-vdW-DF2 was 4.0 decades off, too high in 8, and misses). About half of those references are our estimates from the dose that saturates a face, whereas the calculation is for its best site. The 12 chances that H₂ or CH₄ reacts at a collision with a metal were 1.6 decades off, too high in 12, which passes (rev-vdW-DF2 was 1.0 decades off, too high in 10, and passes). The 43 full layers' densities were 27% off, which misses. On metals the outcome was right for 42 of 43 molecules that react on heating, and 18 of 27 that leave whole, which misses. Another 5 of its slowest cases hadn't ended. No rate was checked for a precursor of Mo, Ru or Hf, on a native oxide, or for any precursor on a layer.", "The layer is one packing in a small periodic cell, on an ideal slab, and a missing molecule repeats in every cell. A real layer has a range of gaps, and boundaries and dirt, and can spread aside to make room. A co-reactant can also change it, as by hydrolysing a silane's remaining ligands. So these numbers don't say whether a real film grows. No barrier in a layer has been checked against a measurement.", "Forty cases on layers were searched again, from another seed and with twice the effort. In r²SCAN+rVV10, 76 bound states moved by 0.06 eV on average (5% of the binding), and three were lower by 0.2 to 0.9 eV. 126 reactions' tops moved by 0.15 eV (13% of their mean distance from the gas's level): 12 were lower by 0.2 to 1.3 eV, and 14 higher by 0.2 to 1.0. So the fastest rate at 250 °C moved over a hundredfold on 17 of 75 faces. Both searches share their potentials and their rules for sites, and can miss the same path.", "Outside the rates, energies are electronic ones, extrapolated to no smearing, with no zero-point, thermal or entropy terms and no spin–orbit coupling. They hold for this slab and coverage, and the slab's size wasn't varied for this case.", "These are calculated steps on ideal slabs, and no forecast of whether or where a film grows, even where the methods agree. A rule that we built on such steps called 22 of 50 published cases of selective deposition rightly (44%), where always saying “no selectivity” gets 25."], "on_the_full_layer": {"the_layer_alone": {"room_above_the_roomiest_site_Å": 2.6, "work_function_eV": 3.13, "dipole_e_Å": 1.58}, "binding": {"value": {"quantity": "adsorption energy of the whole precursor, which is negative where it binds", "eV": {"r²SCAN+rVV10": -1.01, "optB88-vdW": -1.17, "rev-vdW-DF2": -0.85}, "agreement": "The slab's 3 methods with dispersion agree on the sign, and span 0.32 eV, or 32% of r²SCAN+rVV10's value."}, "held_by": "no bond or hydrogen bond, going by distances", "shortest_distances_Å": {"its H to an inhibitor's H": 2.22}, "height_of_its_Zr_above_the_undisturbed_layer's_highest_heavy_atom_Å": 1.4, "bader_charge_of_the_bound_molecule_e": 0.0}, "reactions": [{"sort": "scission of one of its C–H bonds", "equation": "Zr(NMe₂)₄ → C₈H₂₃N₄Zr* + H*, by C–H scission"}, {"sort": "scission of its Zr–NMe₂ bond", "equation": "Zr(NMe₂)₄ → Zr(NMe₂)₃* + NMe₂*", "outcome": "DFT converged a saddle. On the way in between the inhibitors, the potential found no hump that lay above both its own top of the reaction and a level 1.1 eV under the gas.", "doubts": ["Some of these results are doubtful; see the notes after them."], "values": [{"quantity": "energy of the saddle, from the layer and the gas apart", "eV": {"r²SCAN+rVV10": 1.06, "optB88-vdW": 1.0, "rev-vdW-DF2": 1.32}, "agreement": "The slab's 3 methods with dispersion agree on the sign, and span 0.32 eV, or 30% of r²SCAN+rVV10's value."}, {"quantity": "barrier, from the bound precursor to the saddle", "eV": {"r²SCAN+rVV10": 2.08, "optB88-vdW": 2.17, "rev-vdW-DF2": 2.17}, "agreement": "The slab's 3 methods with dispersion span 0.09 eV, or 4% of r²SCAN+rVV10's value."}, {"quantity": "that top less the same reaction's on the clean face, each from its own reactants apart, in its own cell and at its own best site, which needn't be the same one", "eV": {"r²SCAN+rVV10": 4.78, "optB88-vdW": 4.12, "rev-vdW-DF2": 4.48}, "agreement": "The slab's 3 methods with dispersion agree on the sign, and span 0.66 eV, or 14% of r²SCAN+rVV10's value."}, {"quantity": "reaction energy with all the products on the surface, from the layer and the gas apart", "eV": {"r²SCAN+rVV10": -0.49, "optB88-vdW": -0.44, "rev-vdW-DF2": -0.16}, "agreement": "The slab's 3 methods with dispersion agree on the sign, and span 0.33 eV, or 67% of r²SCAN+rVV10's value."}], "states": [{"state": "the reaction's top", "energy_eV": 1.06, "lengths_Å": {"Zr137–N139": 3.1, "Zr137–W73": 4.72, "N139–W76": 2.25}, "height_of_its_Zr_above_the_undisturbed_layer's_highest_heavy_atom_Å": -0.4, "bonded_neighbours_Å": {"W73": "10 W at 2.63 to 3.17", "W76": "N139 2.25, 10 W at 2.74 to 3.30", "Zr137": "N157 2.05, N148 2.06, N166 2.07, N111 2.27, H143 2.31", "N139": "C138 1.46, C140 1.46, W76 2.25"}, "bader_charges_e": {"W73": 0.1, "W76": 0.37, "Zr137": 2.34, "N139": -1.17}, "work_function_eV": 2.8, "dipole_e_Å": 1.85}, {"state": "the products on the surface", "energy_eV": -0.49, "lengths_Å": {"Zr137–N139": 5.49, "Zr137–W73": 5.51, "N139–W76": 2.07}, "height_of_its_Zr_above_the_undisturbed_layer's_highest_heavy_atom_Å": -0.3, "bonded_neighbours_Å": {"W73": "10 W at 2.60 to 3.15", "W76": "N139 2.07, 10 W at 2.72 to 3.38", "Zr137": "N148 2.04, N166 2.04, N157 2.05, N111 2.24, C112 2.87", "N139": "C140 1.45, C138 1.46, W76 2.07"}, "bader_charges_e": {"W73": 0.04, "W76": 0.44, "Zr137": 2.34, "N139": -1.14}, "work_function_eV": 2.69, "dipole_e_Å": 1.93}], "notes_on_the_results": {"doubts": ["Its saddle wasn't followed down to the reactants and the products."]}}, {"sort": "an attack at the inhibitor's own N–H", "equation": "[C₆H₅N]H* + Zr(NMe₂)₄ → [C₆H₅N]Zr(NMe₂)₃* + HNMe₂", "outcome": "DFT converged a saddle, which in the learned potential leads from the whole precursor to the products. On the way in between the inhibitors, the potential found no hump that lay above both its own top of the reaction and a level 1.1 eV under the gas.", "values": [{"quantity": "energy of the saddle, from the layer and the gas apart", "eV": {"r²SCAN+rVV10": -0.13, "optB88-vdW": -0.13, "rev-vdW-DF2": 0.19}, "agreement": "The slab's 3 methods with dispersion disagree on the sign, and span 0.32 eV, or 246% of r²SCAN+rVV10's value."}, {"quantity": "barrier, from the bound precursor to the saddle", "eV": {"r²SCAN+rVV10": 0.89, "optB88-vdW": 1.04, "rev-vdW-DF2": 1.04}, "agreement": "The slab's 3 methods with dispersion span 0.15 eV, or 17% of r²SCAN+rVV10's value."}, {"quantity": "reaction energy with all the products on the surface, from the layer and the gas apart", "eV": {"r²SCAN+rVV10": -1.13, "optB88-vdW": -1.12, "rev-vdW-DF2": -0.77}, "agreement": "The slab's 3 methods with dispersion agree on the sign, and span 0.36 eV, or 32% of r²SCAN+rVV10's value."}, {"quantity": "reaction energy with its last product in the gas, from the layer and the gas apart", "eV": {"r²SCAN+rVV10": -0.68, "optB88-vdW": -0.66, "rev-vdW-DF2": -0.44}, "agreement": "The slab's 3 methods with dispersion agree on the sign, and span 0.24 eV, or 35% of r²SCAN+rVV10's value."}], "states": [{"state": "the reaction's top", "energy_eV": -0.13, "lengths_Å": {"H118–N139": 1.41, "Zr137–N111": 2.39, "N111–H118": 1.25, "Zr137–N139": 2.38}, "height_of_its_Zr_above_the_undisturbed_layer's_highest_heavy_atom_Å": -0.3, "bonded_neighbours_Å": {"N111": "H118 1.25, C112 1.43, W68 2.13, Zr137 2.39", "H118": "N111 1.25, Zr137 2.31", "Zr137": "N157 2.06, N148 2.06, N166 2.12, N139 2.38, N111 2.39, H118 2.31", "N139": "C138 1.45, C140 1.45, Zr137 2.38"}, "bader_charges_e": {"N111": -1.34, "H118": 0.45, "Zr137": 2.4, "N139": -1.2}, "work_function_eV": 3.3, "dipole_e_Å": 1.43}, {"state": "the products on the surface", "energy_eV": -1.13, "lengths_Å": {"H118–N139": 1.02, "Zr137–N111": 2.18, "N111–H118": 3.61, "Zr137–N139": 2.75}, "height_of_its_Zr_above_the_undisturbed_layer's_highest_heavy_atom_Å": -0.4, "bonded_neighbours_Å": {"N111": "C112 1.43, W68 2.03, Zr137 2.18", "H118": "N139 1.02", "Zr137": "N148 2.07, N157 2.08, N166 2.10, N111 2.18, N139 2.75, C112 2.87", "N139": "H118 1.02, C138 1.47, C140 1.47, Zr137 2.75"}, "bader_charges_e": {"N111": -1.33, "H118": 0.35, "Zr137": 2.37, "N139": -1.07}, "work_function_eV": 2.99, "dipole_e_Å": 1.68}, {"state": "the surface without what leaves", "energy_eV": -0.68, "lengths_Å": {"Zr137–N111": 2.14}, "height_of_its_Zr_above_the_undisturbed_layer's_highest_heavy_atom_Å": -0.5, "bonded_neighbours_Å": {"N111": "C112 1.43, W68 2.03, Zr137 2.14", "Zr137": "N157 2.05, N166 2.06, N148 2.06, N111 2.14, C112 2.81"}, "bader_charges_e": {"N111": -1.34, "Zr137": 2.35}, "work_function_eV": 3.07, "dipole_e_Å": 1.62}], "positions_Å": {"the reaction's top": "W68 5.10 2.12 12.90; N111 5.56 1.81 14.96; C112 6.19 0.55 14.74; H118 4.66 1.65 15.81; Zr137 6.45 2.30 17.12; C138 3.75 0.40 17.76; N139 4.17 1.64 17.13; C140 3.19 2.66 17.42; H141 4.44 -0.41 17.54; H142 3.71 0.50 18.86; H143 2.74 0.09 17.43; H144 2.17 2.34 17.15; H145 3.40 3.59 16.87; H146 3.17 2.92 18.49; C147 5.52 5.22 18.14; N148 5.84 3.83 18.36; C149 5.63 3.46 19.74; H150 6.12 5.88 18.79; H151 5.69 5.52 17.11; H152 4.46 5.42 18.38; H153 6.33 3.97 20.42; H154 5.75 2.38 19.89; H155 4.61 3.72 20.07; C156 6.98 -0.74 17.99; N157 7.09 0.68 18.21; C158 7.94 0.96 19.35; H159 6.42 -0.97 17.09; H160 6.48 -1.25 18.84; H161 7.97 -1.21 17.88; H162 8.10 2.04 19.46; H163 7.50 0.59 20.29; H164 8.93 0.50 19.24; C165 9.64 2.35 16.79; N166 8.41 3.10 16.96; C167 8.75 4.45 17.38; H168 9.46 1.28 16.77; H169 10.14 2.64 15.84; H170 10.35 2.55 17.60; H171 9.04 4.47 18.45; H172 9.60 4.83 16.82; H173 7.92 5.14 17.26"}}], "rates": {"celsius": [150, 250, 350], "gas_pressure_Pa": 10, "log10_collisions_with_a_site_per_second": [4.2, 4.1, 4.1], "the_whole_molecule": {"vibrations": "estimated", "entropy_of_adsorption_J_per_mol_K_at_250_C_and_1_bar": -212, "desorption": {"log10_prefactor_per_second_at_250_C": 19.0, "arrhenius_activation_energy_eV_at_250_C": {"r²SCAN+rVV10": 0.9, "rev-vdW-DF2": 0.74, "optB88-vdW": 1.05}, "log10_rate_constant_per_second": {"r²SCAN+rVV10": [8.2, 10.3, 11.7], "rev-vdW-DF2": [10.2, 11.9, 13.0], "optB88-vdW": [6.4, 8.8, 10.5], "spread": [3.8, 3.1, 2.5]}}, "log10_share_of_sites_taken_if_it_did_not_react": {"r²SCAN+rVV10": [-4.0, -6.2, -7.6], "rev-vdW-DF2": [-6.0, -7.7, -8.9], "optB88-vdW": [-2.2, -4.7, -6.3], "spread": [3.8, 3.0, 2.6]}}, "reactions": [{"equation": "Zr(NMe₂)₄ → C₈H₂₃N₄Zr* + H*, by C–H scission"}, {"equation": "Zr(NMe₂)₄ → Zr(NMe₂)₃* + NMe₂*", "vibrations": "estimated", "over_its_transition_state_from_the_bound_molecule": {"log10_prefactor_per_second_at_250_C": 8.4, "log10_rate_constant_per_second": {"r²SCAN+rVV10": [-15.2, -10.7, -7.6], "rev-vdW-DF2": [-16.4, -11.6, -8.4], "optB88-vdW": [-16.3, -11.6, -8.4], "spread": [1.2, 0.9, 0.8]}}, "log10_rate_per_site_per_second_if_it_were_the_only_reaction": {"r²SCAN+rVV10": [-19.3, -16.9, -15.3], "rev-vdW-DF2": [-22.3, -19.4, -17.5], "optB88-vdW": [-18.5, -16.3, -15.1], "spread": [3.8, 3.1, 2.4]}}, {"equation": "[C₆H₅N]H* + Zr(NMe₂)₄ → [C₆H₅N]Zr(NMe₂)₃* + HNMe₂, where the inhibitor's group is in square brackets", "vibrations": "estimated", "over_its_transition_state_from_the_bound_molecule": {"log10_prefactor_per_second_at_250_C": 8.6, "arrhenius_activation_energy_eV_at_250_C": {"r²SCAN+rVV10": 0.71, "rev-vdW-DF2": 0.86, "optB88-vdW": 0.86}, "log10_rate_constant_per_second": {"r²SCAN+rVV10": [0.1, 1.7, 2.8], "rev-vdW-DF2": [-1.7, 0.3, 1.6], "optB88-vdW": [-1.6, 0.3, 1.6], "spread": [1.8, 1.4, 1.2]}}, "log10_reverse_rate_constant_per_second": {"r²SCAN+rVV10": [2.7, 4.8, 6.2], "rev-vdW-DF2": [3.2, 5.1, 6.5], "optB88-vdW": [2.8, 4.8, 6.2], "spread": [0.5, 0.3, 0.3]}, "desorption_of_its_by_product": "at once", "log10_chance_that_a_colliding_molecule_reacts_before_it_leaves": {"r²SCAN+rVV10": [-8.1, -8.6, -8.8], "rev-vdW-DF2": [-11.9, -11.6, -11.4], "optB88-vdW": [-8.1, -8.5, -8.8], "spread": [3.8, 3.1, 2.6]}, "log10_rate_per_site_per_second_if_it_were_the_only_reaction": {"r²SCAN+rVV10": [-3.9, -4.4, -4.7], "rev-vdW-DF2": [-7.7, -7.5, -7.3], "optB88-vdW": [-3.9, -4.4, -4.7], "spread": [3.8, 3.1, 2.6]}}]}}, "on_the_layer_with_one_molecule_missing": {"the_layer_alone": {"room_above_the_roomiest_site_Å": 4.0, "work_function_eV": 3.25, "dipole_e_Å": 1.47}, "binding": {"doubts": ["Some of these results are doubtful; see the notes after them."], "value": {"quantity": "adsorption energy of the whole precursor, which is negative where it binds", "eV": {"r²SCAN+rVV10": -1.04, "optB88-vdW": -1.13, "rev-vdW-DF2": -0.86}, "agreement": "The slab's 3 methods with dispersion agree on the sign, and span 0.27 eV, or 26% of r²SCAN+rVV10's value."}, "held_by": "no bond or hydrogen bond, going by distances", "shortest_distances_Å": {"its H to an inhibitor's H": 2.05}, "height_of_its_Zr_above_the_undisturbed_layer's_highest_heavy_atom_Å": 3.4, "bader_charge_of_the_bound_molecule_e": -0.05, "notes": ["optB88-vdW's values are less sure, since the program warned of the bound precursor (density in vacuum).", "rev-vdW-DF2's values are less sure, since the program warned of the bound precursor (density in vacuum)."], "notes_on_the_results": {"doubts": ["The program warned of the electronic state or energy of the bound precursor (density in vacuum)."]}}, "reactions": [{"sort": "scission of one of its C–H bonds", "equation": "Zr(NMe₂)₄ → C₈H₂₃N₄Zr* + H*, by C–H scission", "outcome": "DFT converged a saddle, which in the learned potential leads from the whole precursor to the products. On the way in between the inhibitors, the potential found no hump that lay above both its own top of the reaction and a level 1.1 eV under the gas.", "values": [{"quantity": "energy of the saddle, from the layer and the gas apart", "eV": {"r²SCAN+rVV10": -0.41, "optB88-vdW": -0.41, "rev-vdW-DF2": -0.22}, "agreement": "The slab's 3 methods with dispersion agree on the sign, and span 0.19 eV, or 46% of r²SCAN+rVV10's value."}, {"quantity": "barrier, from the bound precursor to the saddle", "eV": {"r²SCAN+rVV10": 0.63, "optB88-vdW": 0.72, "rev-vdW-DF2": 0.64}, "agreement": "The slab's 3 methods with dispersion span 0.09 eV, or 14% of r²SCAN+rVV10's value."}, {"quantity": "that top less the same reaction's on the clean face, each from its own reactants apart, in its own cell and at its own best site, which needn't be the same one", "eV": {"r²SCAN+rVV10": 3.37, "optB88-vdW": 2.67, "rev-vdW-DF2": 2.99}, "agreement": "The slab's 3 methods with dispersion agree on the sign, and span 0.70 eV, or 21% of r²SCAN+rVV10's value."}, {"quantity": "reaction energy with all the products on the surface, from the layer and the gas apart", "eV": {"r²SCAN+rVV10": -1.72, "optB88-vdW": -1.51, "rev-vdW-DF2": -1.37}, "agreement": "The slab's 3 methods with dispersion agree on the sign, and span 0.35 eV, or 20% of r²SCAN+rVV10's value."}], "states": [{"state": "the reaction's top", "energy_eV": -0.41, "lengths_Å": {"C125–H128": 1.59, "H128–W73": 2.14, "C125–W77": 2.65}, "height_of_its_Zr_above_the_undisturbed_layer's_highest_heavy_atom_Å": 2.7, "bonded_neighbours_Å": {"W73": "H128 2.14, N98 2.37, 10 W at 2.71 to 3.18", "W77": "H128 1.83, C125 2.65, 10 W at 2.71 to 3.19", "C125": "H130 1.09, H129 1.10, N126 1.39, W77 2.65", "H128": "W77 1.83, W73 2.14"}, "bader_charges_e": {"W73": 0.37, "W77": 0.21, "C125": 0.29, "H128": -0.24}, "work_function_eV": 2.94, "dipole_e_Å": 1.72}, {"state": "the products on the surface", "energy_eV": -1.72, "lengths_Å": {"C125–H128": 2.77, "H128–W73": 1.98, "C125–W77": 2.29}, "height_of_its_Zr_above_the_undisturbed_layer's_highest_heavy_atom_Å": 2.5, "bonded_neighbours_Å": {"W73": "H128 1.98, N98 2.35, 10 W at 2.73 to 3.19", "W77": "H128 1.89, C125 2.29, 10 W at 2.70 to 3.19", "C125": "H130 1.10, H129 1.19, N126 1.44, W77 2.29, W82 2.51", "H128": "W77 1.89, W73 1.98"}, "bader_charges_e": {"W73": 0.4, "W77": 0.42, "C125": -0.01, "H128": -0.48}, "work_function_eV": 2.85, "dipole_e_Å": 1.8}], "positions_Å": {"the reaction's top": "W73 7.52 3.26 12.71; W77 9.99 4.36 12.72; Zr124 8.20 4.80 17.79; C125 9.99 4.12 15.35; N126 9.50 5.14 16.18; C127 10.12 6.42 16.02; H128 9.01 3.78 14.15; H129 11.07 4.17 15.15; H130 9.73 3.12 15.72; H131 11.22 6.36 16.02; H132 9.81 7.11 16.81; H133 9.86 6.90 15.04; C134 7.55 1.80 17.98; N135 6.97 3.12 17.74; C136 5.54 3.09 17.92; H137 7.14 1.05 17.28; H138 8.63 1.82 17.85; H139 7.34 1.45 19.00; H140 5.10 4.08 17.77; H141 5.26 2.76 18.94; H142 5.05 2.40 17.22; C143 11.09 4.32 19.07; N144 9.65 4.36 19.15; C145 9.15 3.94 20.45; H146 11.41 4.62 18.08; H147 11.48 3.31 19.27; H148 11.55 4.99 19.81; H149 8.06 3.96 20.48; H150 9.47 2.92 20.70; H151 9.51 4.60 21.26; C152 7.89 7.42 19.49; N153 7.31 6.51 18.53; C154 5.97 6.91 18.15; H155 8.89 7.09 19.78; H156 7.98 8.44 19.08; H157 7.27 7.49 20.40; H158 5.56 6.26 17.37; H159 5.28 6.89 19.00; H160 5.96 7.93 17.74"}}], "not_searched": ["No further reaction was searched, since in the learned potential the precursor reacts freely with the face itself."], "rates": {"celsius": [150, 250, 350], "gas_pressure_Pa": 10, "log10_collisions_with_a_site_per_second": [4.2, 4.1, 4.1], "the_whole_molecule": {"vibrations": "estimated", "entropy_of_adsorption_J_per_mol_K_at_250_C_and_1_bar": -212, "desorption": {"log10_prefactor_per_second_at_250_C": 19.0, "arrhenius_activation_energy_eV_at_250_C": {"r²SCAN+rVV10": 0.92, "rev-vdW-DF2": 0.75, "optB88-vdW": 1.02}, "log10_rate_constant_per_second": {"r²SCAN+rVV10": [8.0, 10.1, 11.5], "rev-vdW-DF2": [10.1, 11.8, 12.9], "optB88-vdW": [6.8, 9.2, 10.7], "spread": [3.3, 2.6, 2.2]}}, "log10_share_of_sites_taken_if_it_did_not_react": {"r²SCAN+rVV10": [-3.8, -5.9, -7.4], "rev-vdW-DF2": [-5.9, -7.7, -8.8], "optB88-vdW": [-2.6, -5.0, -6.6], "spread": [3.3, 2.7, 2.2]}}, "reactions": [{"equation": "Zr(NMe₂)₄ → C₈H₂₃N₄Zr* + H*, by C–H scission", "note": "By r²SCAN+rVV10 at 250 °C its H could return within a second, so its rate holds only if that H is carried off.", "vibrations": "estimated", "over_its_transition_state_from_the_bound_molecule": {"log10_prefactor_per_second_at_250_C": 11.5, "arrhenius_activation_energy_eV_at_250_C": {"r²SCAN+rVV10": 0.45, "rev-vdW-DF2": 0.47, "optB88-vdW": 0.55}, "log10_rate_constant_per_second": {"r²SCAN+rVV10": [6.1, 7.1, 7.8], "rev-vdW-DF2": [5.9, 7.0, 7.7], "optB88-vdW": [5.0, 6.2, 7.1], "spread": [1.1, 0.9, 0.7]}}, "log10_reverse_rate_constant_per_second": {"r²SCAN+rVV10": [-2.5, 0.5, 2.6], "rev-vdW-DF2": [-0.7, 2.1, 3.9], "optB88-vdW": [0.0, 2.6, 4.4], "spread": [2.5, 2.1, 1.8]}, "log10_chance_that_a_colliding_molecule_reacts_before_it_leaves": {"r²SCAN+rVV10": [-1.9, -3.0, -3.7], "rev-vdW-DF2": [-4.1, -4.8, -5.2], "optB88-vdW": [-1.8, -2.9, -3.6], "spread": [2.3, 1.9, 1.6]}, "log10_rate_per_site_per_second": {"r²SCAN+rVV10": [2.3, 1.2, 0.4], "rev-vdW-DF2": [0.1, -0.7, -1.1], "optB88-vdW": [2.4, 1.2, 0.5], "spread": [2.3, 1.9, 1.6]}}]}}, "run_times": ["annealing of the layer with the learned potential PET-MAD and D3(BJ), 2 runs (123 to 136 atoms): 211 to 296 s each on 16 vCPUs (AMD EPYC, Intel Xeon).", "search for the precursor's poses on the layer with the learned potential PET-MAD and D3(BJ), 2 runs (160 to 173 atoms): 796 to 974 s each on 16 vCPUs (Intel Xeon).", "search for the precursor's reaction in the layer with the learned potential PET-MAD and D3(BJ), 4 runs (160 to 173 atoms): 2,286 to 4,456 s each on 16 vCPUs (AMD EPYC, Intel Xeon).", "r²SCAN+rVV10 relaxation of a molecule in the DFT code, with the learned potential PET-MAD choosing the steps (37 atoms): 55 s on 16 vCPUs (AMD EPYC).", "r²SCAN+rVV10 single point of a molecule in the DFT code, with a search for lower electronic states (37 atoms): 38 s on 16 vCPUs (AMD EPYC).", "r²SCAN+rVV10 relaxation, with the learned potential PET-MAD choosing the steps, 17 runs (123 to 173 atoms): 40 to 1,022 s each on 16 vCPUs (AMD EPYC, Intel Xeon).", "anneals by molecular dynamics, and relaxations with a learned potential, and not DFT, 9 runs (160 to 173 atoms): 74 to 246 s each on one shared H100.", "r²SCAN+rVV10 single point, with a search for lower electronic states, 13 runs (123 to 173 atoms): 919 to 4,103 s each on 16 vCPUs (AMD EPYC, Intel Xeon).", "r²SCAN+rVV10 search for a saddle in the DFT code, with the learned potential PET-MAD choosing the steps, 7 runs (160 to 173 atoms): 508 to 1,613 s each on 16 vCPUs (AMD EPYC, Intel Xeon).", "r²SCAN+rVV10 relaxation, with the learned potential PET-MAD choosing the steps (173 atoms): 448 s on 32 vCPUs (AMD EPYC).", "r²SCAN+rVV10 single point, with a search for lower electronic states (173 atoms): 452 s on 32 vCPUs (AMD EPYC).", "r²SCAN+rVV10 relaxation of a molecule in the DFT code, with the learned potential PET-MAD choosing the steps (10 atoms): 28 s on 8 vCPUs (AMD EPYC).", "r²SCAN+rVV10 single point of a molecule in the DFT code, with a search for lower electronic states (10 atoms): 24 s on 8 vCPUs (AMD EPYC).", "rev-vdW-DF2 single point, with a search for lower electronic states, 12 runs (123 to 173 atoms): 408 to 1,752 s each on 16 vCPUs (AMD EPYC, Intel Xeon).", "optB88-vdW single point, with a search for lower electronic states, 12 runs (123 to 173 atoms): 562 to 1,789 s each on 16 vCPUs (AMD EPYC, Intel Xeon).", "rev-vdW-DF2 single point of a molecule in the DFT code, with a search for lower electronic states (37 atoms): 112 s on 16 vCPUs (Intel Xeon).", "optB88-vdW single point of a molecule in the DFT code, with a search for lower electronic states (37 atoms): 22 s on 16 vCPUs (AMD EPYC).", "rev-vdW-DF2 single point, with a search for lower electronic states (173 atoms): 496 s on 32 vCPUs (AMD EPYC).", "optB88-vdW single point, with a search for lower electronic states (173 atoms): 401 s on 32 vCPUs (AMD EPYC).", "rev-vdW-DF2 single point of a molecule in the DFT code, with a search for lower electronic states (10 atoms): 25 s on 8 vCPUs (Intel Xeon).", "optB88-vdW single point of a molecule in the DFT code, with a search for lower electronic states (10 atoms): 25 s on 8 vCPUs (Intel Xeon)."]}